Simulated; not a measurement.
{"formula": "Hf3FeGa3Ge2", "space_group": "P-62m", "property": "plasma frequency and Fermi velocity", "method": {"name": "r²SCAN", "program": "The DFT code and BoltzTraP2 26.3.1", "known_error": "In our tests on 28 metals, its plasma frequencies missed the measured ones by 13% in the median and were mostly too high, most of all in the magnets Fe and FeSn, at 1.7 and 2.6 times the measured."}, "notes": ["BoltzTraP2 interpolated the bands from 335 irreducible k-points. The sums over the Fermi surface are at 300 K, without spin–orbit coupling, averaged over magnetic domains. The plasma frequency is Drude's, unscreened. All electrons are taken to have one mean free path λ, which isn't calculated. Correlations that make electrons heavier are left out.", "These are the figures of the magnetic order that is given, and can change much with that order.", "The remaining notes are on the crystal's structure and ground state.", "r²SCAN puts the magnetic metals Cr, Fe and Co too low in energy beside many of their compounds, so one that has been made can seem unstable, most of all where that element is among its competing phases.", "r²SCAN can give a metal moments that are too large, or that the real one lacks, and can choose the wrong order."], "structure": {"cell": {"a": 6.647, "c": 3.889}, "sites": [["Hf", "3f", 0.3931, 0, 0], ["Fe", "1a", 0, 0, 0], ["Ga", "3g", 0.767, 0, 0.5], ["Ge", "2d", "1/3", "2/3", 0.5]], "relaxed_in": "r²SCAN", "starting_structure": "a calculated one from the Alexandria database"}, "values": {"plasma_frequency_eV": 2.71, "rms_fermi_velocity_1e5_m_per_s": 3.08, "resistivity_times_mean_free_path_1e-16_ohm_m2": 24.8, "lowest_plasma_frequency_eV": 2.45, "highest_plasma_frequency_eV": 2.82, "resistivity_times_mean_free_path_along_best_axis_1e-16_ohm_m2": 23.6, "resistivity_times_mean_free_path_along_worst_axis_1e-16_ohm_m2": 27.7}, "ground_state": {"method": "r²SCAN", "program": "dft", "energy_above_hull_meV_per_atom": 121, "magnetic_order": "antiferromagnetic"}, "notes_on_the_results": {"notes": ["The plasma frequency is 2.82 eV in the ab plane and 2.45 along c, with a root mean square of 2.71. On their own k-mesh, these sums have 0.49 states per eV and atom at the Fermi level.", "The resistivity times λ is 23.6 × 10⁻¹⁶ Ω m² in the ab plane and 27.7 along c, with a harmonic mean of 24.8."]}, "run_times": {"this_property": ["r²SCAN single point with band energies, 5 runs (18 atoms, 512 k-points, spin-polarised): from 97 s (bands at 132 k-points) to 8.4 min (bands at 320 k-points) on 16 vCPUs, summing to 19 min.", "BoltzTraP2, band interpolation and Boltzmann transport, 3 runs (18 atoms, 14 bands): from 6 s (132 irreducible k-points) to 8 s (335 irreducible k-points) on 4 vCPUs (Intel Xeon), summing to 21 s.", "Together these used 5.0 vCPU-hours."]}}